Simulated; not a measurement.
{"material": "amorphous Ca₂Y₂O₅ on 4H-SiC", "family": "amorphous insulators on GaN and silicon carbide", "design": {"channel": "4H-SiC", "host": "Y", "guest": "Ca", "share": 0.5, "nitrogen": 0}, "what": "one cell of amorphous Ca₂Y₂O₅", "formula": "Ca24Y24O60", "method": "Quenched from the melt with the learned potential PET-MAD, which also gave the vibrations, and relaxed with its cell in r²SCAN (our DFT code). The gap with vibrations is from one snapshot, so its difference from the gap at rest is noisy. A gap is at Γ. It passes over one filled level for every 20 anions, and up to as many empty ones that are spread over fewer than ten atoms. The optical permittivity is from r²SCAN in VASP.", "check_against_measurements": {"summary": "Barriers for holes were compared with 18 photoemission values from three groups, mostly of simple oxides on GaN. A change of insulator within one group's values was 0.63 eV off, against 1.03 eV for predicting no change, but among the metal oxides alone it was hardly better than predicting no change. Barriers for electrons failed the same check (1.6 eV off, no better than no change), and oxynitrides, the interface's own dipole and the other properties are unchecked.", "properties": {"barrier for holes": {"bar": "missed, with an error in a change of 0.63 eV, where 0.5 was allowed and predicting no change gives 1.03", "least_change_taken_as_resolved": "0.65 eV"}}, "failed": {"barrier for electrons": "an error in a change of 1.63 eV, against a bar of 0.50 and 1.60 for predicting no change"}}, "known_limit": "Against 12 measured cases on GaN and SiC, ten of this method's conduction edges were within about 0.8 eV, as often high as low. MgO's was about 3 eV too low, and that of an oxide of Al and Ti 1.5 eV too high. So a change in the barrier for electrons between insulators was no better than predicting none.", "caveats": ["By our own rule, a cell is partly crystallised if its cations' strongest Bragg peak is over half a perfect crystal's. Glassy ones have 0.15 to 0.4 of it, and some lie between.", "The hybrid's gaps of these glasses can miss those of real films by about 2 eV either way. Silica's is 9.9 eV against a measured 8.9 (Afanas'ev and Stesmans, 2000), and MgO's barriers on GaN are 2.3 eV for holes and 0.1 for electrons, against a measured 1.2 and 2.8 (Supardan and colleagues, 2019)."], "quench_ps": 14.1, "partly_crystallised": false, "density_g_cm3": 3.883, "optical_permittivity_zz": 3.431, "gap_ev": {"r2scan": 3.74, "hse06": 4.693, "dielectric_dependent_pbe0": 5.781, "dielectric_dependent_pbe0_with_vibrations": 5.435}, "cations": {"Ca": {"anions_around": 5.292, "median_bond_angstrom": 2.336}, "Y": {"anions_around": 6.0, "median_bond_angstrom": 2.274}}, "largest_force_left_ev_angstrom": 0.039, "structure_from_learned_potential": {"lattice_angstrom": [[12.111, 0.0, 0.0], [0.0, 12.111, 0.0], [0.0, 0.0, 12.111]], "sites_fractional": [["Y", 0.5123, 0.081, 0.704], ["O", 0.8229, 0.0257, 0.1916], ["O", 0.1772, 0.5961, 0.8915], ["Y", 0.1224, 0.6169, 0.0622], ["Ca", 0.1745, 0.4092, 0.8654], ["Y", 0.3577, 0.6209, 0.8422], ["O", 0.6542, 0.3125, 0.3375], ["Ca", 0.596, 0.5041, 0.3219], ["Ca", 0.4484, 0.8274, 0.7208], ["O", 0.7867, 0.8499, 0.8558], ["Ca", 0.7037, 0.3499, 0.059], ["O", 0.5757, 0.4547, 0.1387], ["Y", 0.9931, 0.5894, 0.8177], ["Ca", 0.6031, 0.5854, 0.9956], ["Ca", 0.0223, 0.1266, 0.8132], ["Ca", 0.4759, 0.9838, 0.4105], ["Y", 0.1952, 0.8414, 0.7717], ["Y", 0.9897, 0.388, 0.089], ["Ca", 0.3916, 0.5179, 0.1565], ["O", 0.6398, 0.1828, 0.1188], ["O", 0.6358, 0.0814, 0.4267], ["O", 0.3944, 0.8724, 0.2729], ["O", 0.408, 0.3954, 0.324], ["Y", 0.9382, 0.9259, 0.2852], ["O", 0.1696, 0.4258, 0.0669], ["O", 0.5947, 0.0001, 0.853], ["Ca", 0.8962, 0.5001, 0.5746], ["O", 0.0756, 0.4942, 0.6854], ["O", 0.44, 0.1405, 0.2857], ["O", 0.3278, 0.8114, 0.8937], ["O", 0.8795, 0.9537, 0.4657], ["O", 0.9891, 0.8676, 0.0994], ["O", 0.9295, 0.253, 0.717], ["O", 0.7779, 0.5391, 0.3885], ["Y", 0.5088, 0.286, 0.2123], ["O", 0.6585, 0.428, 0.9004], ["Y", 0.3635, 0.7957, 0.0628], ["O", 0.009, 0.4254, 0.4145], ["O", 0.4658, 0.2146, 0.5814], ["Ca", 0.8669, 0.7023, 0.1277], ["O", 0.9166, 0.0357, 0.9456], ["Y", 0.9499, 0.8488, 0.606], ["O", 0.9172, 0.0085, 0.7025], ["Y", 0.0076, 0.6056, 0.3551], ["Ca", 0.521, 0.079, 0.0092], ["Y", 0.3593, 0.2344, 0.4254], ["O", 0.2624, 0.0782, 0.0682], ["Y", 0.0854, 0.0193, 0.0687], ["O", 0.3011, 0.0591, 0.4429], ["Ca", 0.1507, 0.6457, 0.5896], ["O", 0.1225, 0.9671, 0.8891], ["O", 0.6834, 0.7221, 0.0955], ["Ca", 0.7268, 0.6973, 0.7492], ["O", 0.7681, 0.7921, 0.6026], ["O", 0.6474, 0.845, 0.3767], ["Y", 0.8367, 0.3659, 0.3644], ["O", 0.9666, 0.6722, 0.5226], ["O", 0.9561, 0.4224, 0.9182], ["O", 0.182, 0.6113, 0.4065], ["O", 0.5245, 0.9355, 0.5928], ["O", 0.8018, 0.3324, 0.5458], ["O", 0.2523, 0.3312, 0.5353], ["Ca", 0.626, 0.8362, 0.946], ["O", 0.1846, 0.2303, 0.7794], ["O", 0.2492, 0.6891, 0.1603], ["O", 0.4407, 0.1837, 0.8421], ["Y", 0.8158, 0.3644, 0.8101], ["O", 0.1339, 0.8742, 0.5942], ["Ca", 0.2801, 0.0894, 0.8716], ["Ca", 0.6387, 0.2453, 0.5205], ["Ca", 0.0576, 0.1742, 0.3535], ["Y", 0.8833, 0.148, 0.5705], ["O", 0.0421, 0.2034, 0.072], ["O", 0.3568, 0.4407, 0.8171], ["Ca", 0.3183, 0.7158, 0.3314], ["Y", 0.8504, 0.1479, 0.0632], ["O", 0.3022, 0.7098, 0.6904], ["Ca", 0.2065, 0.4274, 0.3859], ["O", 0.0642, 0.1476, 0.5391], ["Ca", 0.0875, 0.3179, 0.6223], ["O", 0.3187, 0.9896, 0.7186], ["O", 0.0941, 0.0171, 0.256], ["O", 0.8718, 0.1851, 0.382], ["Ca", 0.4834, 0.3494, 0.9131], ["Y", 0.721, 0.1371, 0.2885], ["O", 0.9678, 0.6771, 0.9748], ["Ca", 0.3451, 0.302, 0.6949], ["O", 0.9097, 0.7503, 0.2997], ["O", 0.9918, 0.5502, 0.1761], ["Y", 0.5709, 0.7965, 0.2258], ["O", 0.3957, 0.3111, 0.0723], ["O", 0.7725, 0.2123, 0.9135], ["Y", 0.2326, 0.2574, 0.1173], ["O", 0.7005, 0.1019, 0.6516], ["Y", 0.6965, 0.9426, 0.5282], ["O", 0.4245, 0.6306, 0.0145], ["O", 0.8328, 0.5416, 0.7433], ["O", 0.8487, 0.3109, 0.1708], ["Ca", 0.7824, 0.7183, 0.4309], ["Y", 0.7712, 0.0391, 0.8143], ["Ca", 0.2885, 0.0264, 0.2562], ["O", 0.5116, 0.9001, 0.0757], ["O", 0.5538, 0.7033, 0.8234], ["O", 0.0239, 0.7648, 0.7632], ["Y", 0.9546, 0.8536, 0.9152], ["O", 0.4822, 0.646, 0.2728], ["O", 0.2115, 0.2569, 0.2916], ["Y", 0.2014, 0.0353, 0.5804]]}, "structure_after_r2scan": {"lattice_angstrom": [[12.256, -0.006, -0.145], [-0.006, 11.806, -0.324], [-0.145, -0.324, 11.996]], "sites_fractional": [["Y", 0.4995, 0.0949, 0.6937], ["O", 0.7948, 0.9592, 0.1802], ["O", 0.1764, 0.6074, 0.901], ["Y", 0.1142, 0.6664, 0.0618], ["Ca", 0.1906, 0.415, 0.9039], ["Y", 0.3679, 0.6423, 0.8587], ["O", 0.65, 0.3387, 0.331], ["Ca", 0.6311, 0.5194, 0.2797], ["Ca", 0.4349, 0.8372, 0.7132], ["O", 0.7542, 0.8548, 0.8704], ["Ca", 0.7023, 0.3222, 0.0468], ["O", 0.557, 0.434, 0.1119], ["Y", 0.0006, 0.593, 0.8211], ["Ca", 0.6061, 0.5763, 0.9972], ["Ca", 0.0029, 0.1584, 0.8653], ["Ca", 0.4637, 0.9759, 0.4175], ["Y", 0.1954, 0.8531, 0.8095], ["Y", 0.0137, 0.3954, 0.111], ["Ca", 0.3759, 0.5275, 0.1496], ["O", 0.6448, 0.1548, 0.121], ["O", 0.6449, 0.0745, 0.417], ["O", 0.3802, 0.8646, 0.2778], ["O", 0.3713, 0.3667, 0.2793], ["Y", 0.9212, 0.9551, 0.3106], ["O", 0.2005, 0.4311, 0.0995], ["O", 0.5669, 0.0105, 0.8517], ["Ca", 0.8883, 0.5047, 0.5726], ["O", 0.0557, 0.5078, 0.6649], ["O", 0.4564, 0.1261, 0.2928], ["O", 0.3632, 0.8407, 0.9005], ["O", 0.8718, 0.9659, 0.4888], ["O", 0.1547, 0.8407, 0.0101], ["O", 0.9317, 0.2625, 0.7277], ["O", 0.8142, 0.5326, 0.377], ["Y", 0.517, 0.2789, 0.2146], ["O", 0.6705, 0.4202, 0.8998], ["Y", 0.3334, 0.838, 0.0809], ["O", 0.0202, 0.3935, 0.3222], ["O", 0.4746, 0.233, 0.5707], ["Ca", 0.8503, 0.7136, 0.1313], ["O", 0.9383, 0.0228, 0.9992], ["Y", 0.9471, 0.8466, 0.6104], ["O", 0.9001, 0.9993, 0.7403], ["Y", 0.9969, 0.6007, 0.3446], ["Ca", 0.4822, 0.0735, 0.0199], ["Y", 0.3572, 0.2323, 0.4258], ["O", 0.2905, 0.0409, 0.086], ["Y", 0.1108, 0.0188, 0.0593], ["O", 0.3021, 0.057, 0.4642], ["Ca", 0.1432, 0.6604, 0.5915], ["O", 0.1281, 0.0172, 0.8636], ["O", 0.6805, 0.6566, 0.1548], ["Ca", 0.7157, 0.6971, 0.7468], ["O", 0.7612, 0.7857, 0.5967], ["O", 0.6367, 0.8493, 0.357], ["Y", 0.8355, 0.3395, 0.3334], ["O", 0.9588, 0.6773, 0.5173], ["O", 0.984, 0.4325, 0.9277], ["O", 0.1693, 0.607, 0.4072], ["O", 0.5205, 0.9317, 0.5875], ["O", 0.8288, 0.3023, 0.5131], ["O", 0.2491, 0.3421, 0.5274], ["Ca", 0.5757, 0.8422, 0.9374], ["O", 0.1941, 0.2627, 0.7748], ["O", 0.2588, 0.6885, 0.1638], ["O", 0.4325, 0.2152, 0.8097], ["Y", 0.8324, 0.3756, 0.8315], ["O", 0.1272, 0.8752, 0.6027], ["Ca", 0.2805, 0.1286, 0.8646], ["Ca", 0.6444, 0.2441, 0.4978], ["Ca", 0.0552, 0.1887, 0.3568], ["Y", 0.8837, 0.1425, 0.5934], ["O", 0.0977, 0.2156, 0.0474], ["O", 0.3671, 0.4593, 0.8511], ["Ca", 0.3079, 0.7077, 0.3412], ["Y", 0.8392, 0.1271, 0.1111], ["O", 0.2932, 0.7149, 0.7077], ["Ca", 0.2051, 0.4248, 0.3661], ["O", 0.055, 0.1467, 0.5405], ["Ca", 0.0922, 0.3221, 0.635], ["O", 0.3242, 0.0018, 0.7221], ["O", 0.0796, 0.0047, 0.2447], ["O", 0.8854, 0.1512, 0.2932], ["Ca", 0.4904, 0.3501, 0.9235], ["Y", 0.6381, 0.0163, 0.2439], ["O", 0.9469, 0.7096, 0.9739], ["Ca", 0.3525, 0.337, 0.6917], ["O", 0.9168, 0.7682, 0.2994], ["O", 0.9927, 0.5774, 0.1611], ["Y", 0.5421, 0.7604, 0.219], ["O", 0.4129, 0.2468, 0.0519], ["O", 0.8012, 0.2009, 0.925], ["Y", 0.2596, 0.2576, 0.137], ["O", 0.6949, 0.104, 0.657], ["Y", 0.6882, 0.9431, 0.5305], ["O", 0.4532, 0.6781, 0.0426], ["O", 0.8332, 0.5429, 0.7488], ["O", 0.853, 0.3237, 0.1444], ["Ca", 0.7844, 0.7212, 0.4169], ["Y", 0.743, 0.0459, 0.8247], ["Ca", 0.2658, 0.022, 0.279], ["O", 0.5312, 0.9145, 0.1109], ["O", 0.5437, 0.6927, 0.8133], ["O", 0.0226, 0.769, 0.7644], ["Y", 0.9307, 0.8687, 0.8932], ["O", 0.4693, 0.6201, 0.2974], ["O", 0.2168, 0.2114, 0.2995], ["Y", 0.1935, 0.0389, 0.598]]}, "run_times": ["r²SCAN and HSE06 on the channel's crystal in our DFT code (8 atoms): 8 s on 16 vCPUs (Intel Xeon).", "melt, quench and vibrations of the glass with PET-MAD, 6 runs (108 atoms): 1,524 to 2,472 s each on 4 vCPUs (AMD EPYC).", "r²SCAN relaxation of the glass in our DFT code, 6 runs (108 atoms): 68 to 1,044 s each on 16 vCPUs (AMD EPYC, Intel Xeon).", "levels of the glass in our DFT code, once with HSE06 and twice with dielectric-dependent PBE0, 6 runs (108 atoms): 237 to 652 s each on 16 vCPUs (AMD EPYC, Intel Xeon).", "melt and quench of the insulator on the channel with PET-MAD, 10 runs (279 atoms): 643 to 1,444 s each on 16 vCPUs (AMD EPYC, Intel Xeon).", "r²SCAN relaxation of the stack in our DFT code, 10 runs (375 atoms): 232 to 498 s each on 16 vCPUs (AMD EPYC, Intel Xeon)."]}